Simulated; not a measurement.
{"formula": "W7MoSe16", "space_group": "P-6m2", "property": "point defect", "of": {"defect": "Mo vacancy"}, "method": {"name": "HSE06 supercell at one k-point, with the atoms held where r²SCAN+rVV10 left them after a search in PBEsol, and corrected for its size, with a higher spin's energy counted from its closed shell's by a second code", "program": "VASP 6.6.1, with our DFT code for the band gap and the permittivities, our DFT code for the energy of a higher spin against its closed shell, and pydefect 0.10.1 for the correction", "known_error": "This sort of defect wasn't checked systematically, but donors' levels deeper than 0.1 eV were 0.3 eV from measured ones on average, and anion vacancies' 0.5 eV. None of those checks against measurement had a state whose energy was counted from its closed shell's by a second code, as one is here."}, "notes": ["Charges from +2 to −4 were calculated, in a supercell of 72 atoms whose images lie 11.4 Å apart. There, at one mean-value k-point, away from Γ, VASP relaxed 40 defect structures with PBEsol, and then, with r²SCAN+rVV10, the best at each charge that the defect held. A relaxation stops, often at its first step in the second functional, once it is predicted to gain under 4 meV more in the first or 8 meV in the second, and that gain is counted. One that runs out of steps may have up to 50 meV left. The size correction (after Kumagai and Oba) uses a static permittivity of 6.4 to 14.8 by axis.", "At a charge of −2 or above, the vacancy's holes can bond the anions around it in many ways. So further starting structures brought those anions together, or moved one towards the empty site. The most promising new structures, if any, were also relaxed in r²SCAN+rVV10, and count where it finds them clearly lower. A still lower one isn't ruled out."], "caution": "The crystal's structure or ground state is in some doubt; see the notes after the results.", "structure": {"cell": {"a": 6.602, "c": 13.143}, "sites": [["W", "1a", 0, 0, 0], ["W", "3j", 0.5, 0.5, 0], ["W", "3k", 0.8327, 0.1673, 0.5], ["Mo", "1d", "1/3", "2/3", 0.5], ["Se", "2g", 0, 0, 0.3737], ["Se", "2h", "1/3", "2/3", 0.1267], ["Se", "6n", 0.5001, 0.4999, 0.3734], ["Se", "6n", 0.8333, 0.1667, 0.1267]], "relaxed_in": "r²SCAN+rVV10", "starting_structure": "an ordered model of a disordered alloy, made by putting other elements into a structure from the Materials Project or the Crystallography Open Database and relaxing it with the learned potential PET-OMat"}, "values": {"host_band_gap_eV": 1.48, "stable_charges": [0, -1, -2], "transition_levels": [{"charges": "0/-1", "above_valence_band_eV": 0.52, "below_conduction_band_eV": 0.96}, {"charges": "-1/-2", "above_valence_band_eV": 1.09, "below_conduction_band_eV": 0.39}]}, "ground_state": {"method": "r²SCAN+rVV10", "program": "our DFT code", "energy_above_hull_meV_per_atom": 0, "magnetic_order": "none"}, "notes_on_the_results": {"notes": ["VASP then ran HSE06 on six of the defect's structures and on the perfect cell, with the atoms held. Those are the states that were stable in r²SCAN or might become so, and the hybrid hasn't tested any other charge. The valence-band top is the perfect cell's highest level, moved by r²SCAN's step from its k-point to the true top, and the gap of 1.5 eV is HSE06's by our DFT code. These values leave out spin–orbit coupling, which narrows the ground state's gap by 0.07 eV.", "A hybrid can put a charge's structures and spins in another order than r²SCAN+rVV10 does, and tends to favour bonds between anions. So any other one that r²SCAN+rVV10 had relaxed was to be repeated too, if by r²SCAN+rVV10's differences of energy it would come within 0.2 eV of being stable in HSE06, within 0.5 eV at a charge that HSE06 hadn't yet run, or within 0.8 eV where it has more such bonds than r²SCAN+rVV10's choice. That added eight runs, at a charge of +1, 0, −1, −2 and −3, but none of them changes the stable states.", "As the Fermi level rises through the gap, the defect's charge goes from 0 to −1, then −2. (0/−1) lies 0.52 eV above the valence-band top and 0.96 eV below the conduction-band bottom. (−1/−2) lies 1.09 eV above the valence-band top and 0.39 eV below the conduction-band bottom. No positive state was found to be stable in the gap (though the crossing (+1/0) lies only 0.01 eV inside the valence band).", "Counting from the valence-band top, the study from r²SCAN+rVV10's energies, in the same gap, has (0/−1) at 0.49 eV; (−1/−2) at 1.01 eV.", "At a charge of −2, with two unpaired electrons and 61% of the atoms' spin on four W, its 6 nearest Se (at first 2.53 Å away) move by under 0.05 Å on average. At a charge of −1, with one unpaired electron and 44% of the atoms' spin on two W, its 6 nearest Se (at first 2.53 Å away) move by up to 0.1 Å outwards and 0.1 Å inwards. At a charge of 0, its 6 nearest Se (at first 2.53 Å away) move by up to 0.1 Å outwards and 0.1 Å inwards.", "Where a closed shell's last filled and first empty orbitals lay close in energy and were at least partly localised, our DFT code relaxed it in r²SCAN+rVV10 both without spin and as a triplet. For the charge of 0, where they lay 0.40 eV apart, the triplet was then relaxed in VASP too, and there it lies 0.04 eV higher than the closed shell. So the spin at 0 is unsure in r²SCAN+rVV10. For the charge of −2, where they lay 0.35 eV apart, the triplet was then relaxed in VASP too, and there it lies 0.03 eV higher than the closed shell. So the spin at −2 is unsure in r²SCAN+rVV10. Our DFT code then ran HSE06 on both spins, each held at its own structure in r²SCAN+rVV10. The higher spin's energy is VASP's for the closed shell plus our DFT code's difference, and its atoms' spins are our DFT code's, by Hirshfeld's partition. In HSE06 the triplet at 0 is 0.02 eV higher than the closed shell. That is too near for HSE06 to settle the spin. In HSE06 the triplet at −2 is 0.04 eV lower than the closed shell, and takes its place. That is too near for HSE06 to settle the spin. No state with opposed spins and no net moment was sought.", "Each charge's spin was chosen at a k-point that splits degenerate levels, and in PBEsol unless another came close there or a triplet was run as above, so a higher one may be the true one.", "The remaining notes are on the crystal's structure and ground state.", "At its size, the gap in r²SCAN+rVV10 is typically 20 to 40% too narrow, by our tests, and can be under half the real one."]}, "run_times": {"this_property": ["Our DFT code, r²SCAN single point, 2 runs (24 atoms): 18 s (32 k-points) and 41 s (108 k-points) on 4 vCPUs (AMD EPYC 9R45).", "Our DFT code, r²SCAN single point with band energies (24 atoms, 32 k-points, bands at 40 k-points): 27 s on 16 vCPUs (AMD EPYC).", "Our DFT code, r²SCAN single point with band energies, 3 runs (24 atoms): from 33 s (32 k-points, bands at 8 k-points) to 36 s (75 k-points, bands at 4 k-points) on 4 vCPUs (AMD EPYC), summing to 1.7 min.", "Our DFT code, HSE06 single point with band energies (24 atoms, 32 k-points, bands at 2 k-points): 2.4 min on 32 vCPUs (AMD EPYC).", "Our DFT code, r²SCAN DFPT Γ-point phonons, permittivity and Born charges with their ground state (24 atoms, 75 k-points, further k-points of its own for the field's response): 4.9 min on 16 vCPUs (AMD EPYC).", "pydefect, finite-size charge corrections, 67 runs: 2 to 5 s each on 4 vCPUs, summing to 2.7 min.", "Our DFT code, r²SCAN+rVV10 relaxation of a supercell's atoms, to compare its spins, 4 runs (71 atoms, 1 k-point): from 1.7 min (2 steps) to 7.8 min (spin-polarised, 3 steps) on 4 vCPUs (Intel Xeon), summing to 17 min.", "Our DFT code, HSE06 single point of a supercell, to compare its spins, 4 runs (71 atoms, 1 k-point): from 3.5 min to 29 min (spin-polarised) on 4 vCPUs (Intel Xeon), summing to 60 min.", "Its runs, timed or not, include those on the perfect crystal, and the semilocal search for the defect's structures."]}}